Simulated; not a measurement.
{"formula": "CuInSiS4", "space_group": "I-4", "property": "lattice thermal conductivity", "of": {"temperature_K": 300}, "method": {"name": "the phonons' Boltzmann equation with three-phonon, four-phonon and isotope scattering, and wave-like tunnelling between branches, on forces from r²SCAN", "program": "The DFT code, phono3py 4.13 and FourPhonon 1.3, with our own scripts for the force constants", "known_error": "In our test of r²SCAN near 300 K on 44 crystals that are bonded in three dimensions, it lay typically 13% above single crystals' measured values and 50% above polycrystals', and one in ten was off by a factor of 2."}, "notes": ["The crystal is taken as perfectly ordered, and any mixing of its elements on one kind of site, as in a solid solution, would usually lower the conductivity, and greatly if their masses differ widely.", "The conductivity is a mean over directions, for the perfect lattice as it is at 0 K, whether or not that survives to this temperature.", "The force constants were fitted to the forces in 206 randomly displaced supercells, with Born charges found by perturbation theory with r²SCAN.", "The strongest bonds set the cubic forces' share, which says little of a loosely held atom.", "The carriers' medians are weighted by the heat that each mode carries, and that of the free path needn't be the product of the other two. These medians follow whichever modes still carry the heat, so more scattering can raise them.", "Branches are counted from the lowest at each wavevector.", "The phonons' mesh has 1,694 wavevectors, and a listed mode's share of the heat is that of all its equivalent wavevectors together. The modes nearest Γ also stand for the longer waves that the mesh misses, so their shares, and those of the lowest frequencies, depend on the mesh. The four-phonon rates are sampled at random, so the lifetime and share of a mode that is scattered mostly that way can be far off.", "Tunnelling between branches is in the conductivity, and is left out of the shares of the heat and of the medians.", "The grains' walls are taken to scatter every phonon. The values by axis within one grain include tunnelling.", "Wavevectors q are in the reciprocal axes of the conventional cell.", "The remaining notes are on the crystal's structure and ground state.", "r²SCAN puts Cu's and Ag's filled d levels too high, so such a compound's gap is typically 0.6 to 1.1 eV too narrow, and can close."], "structure": {"cell": {"a": 5.597, "c": 9.74}, "sites": [["Cu", "2a", 0, 0, 0], ["In", "2b", 0, 0, 0.5], ["Si", "2c", 0, 0.5, 0.25], ["S", "8g", 0.2167, 0.2547, 0.1375]], "relaxed_in": "r²SCAN", "starting_structure": "a calculated one, made by putting other elements into a structure from the Materials Project or the Crystallography Open Database and relaxing it with the learned potential PET-OMat"}, "values": {"conductivity_W_per_m_K": 7.8, "conductivity_by_axis_W_per_m_K": {"a": 6.9, "b": 6.9, "c": 9.7}, "isotopically_pure_conductivity_W_per_m_K": 7.9, "conductivity_in_100_nm_grains_W_per_m_K": 3.3, "conductivity_by_axis_within_one_100_nm_grain_W_per_m_K": {"a": 2.9, "b": 2.9, "c": 4.0}, "frequency_below_which_heat_is_carried_in_100_nm_grains_cm-1": {"50%": 50, "90%": 70}, "percent_of_heat_by_the_lowest_three_branches_in_100_nm_grains": 95, "lattice_thermal_diffusivity_mm2_per_s": 4.7, "isochoric_heat_capacity_MJ_per_m3_K": 1.66, "heat_carriers": {"median_free_path_nm": 150, "median_speed_km_per_s": 2.5, "median_lifetime_ps": 50, "percent_of_heat_capacity_that_carries_half_the_heat": 0.62}, "frequency_below_which_heat_is_carried_cm-1": {"50%": 37, "90%": 63}, "percent_of_heat_by_frequency_cm-1": {"0 to 20": 15, "20 to 30": 18, "30 to 40": 20, "40 to 50": 16, "50 to 60": 18, "60 to 70": 8, "over 70": 5}, "percent_of_heat_by_branch": {"1": 38, "2": 33, "3": 28, "4": 0, "5": 0, "6": 1, "7 to 21": 1}, "modes_that_carry_the_most_heat": [{"branch": 3, "at": "q = (1/11, 0, 1/7)", "equivalent_wavevectors": 8, "frequency_cm-1": 36, "speed_km_per_s": 4.7, "lifetime_ps": 79, "percent_of_heat": 4.5}, {"branch": 2, "at": "q = (1/11, 0, 0)", "equivalent_wavevectors": 4, "frequency_cm-1": 17, "speed_km_per_s": 3.0, "lifetime_ps": 230, "percent_of_heat": 3.4}, {"branch": 3, "at": "q = (1/11, 0, 0)", "equivalent_wavevectors": 4, "frequency_cm-1": 23, "speed_km_per_s": 4.2, "lifetime_ps": 120, "percent_of_heat": 3.3}, {"branch": 3, "at": "q = (0, 0, 1/7)", "equivalent_wavevectors": 2, "frequency_cm-1": 21, "speed_km_per_s": 4.3, "lifetime_ps": 230, "percent_of_heat": 2.9}, {"branch": 1, "at": "q = (1/11, 0, 1/7)", "equivalent_wavevectors": 8, "frequency_cm-1": 14, "speed_km_per_s": 1.9, "lifetime_ps": 280, "percent_of_heat": 2.7}, {"branch": 2, "at": "q = (1/11, 0, 1/7)", "equivalent_wavevectors": 8, "frequency_cm-1": 22, "speed_km_per_s": 3.0, "lifetime_ps": 110, "percent_of_heat": 2.5}, {"branch": 1, "at": "q = (1/11, 1/11, 1/7)", "equivalent_wavevectors": 8, "frequency_cm-1": 19, "speed_km_per_s": 2.4, "lifetime_ps": 180, "percent_of_heat": 2.4}, {"branch": 1, "at": "q = (1/11, 0, 0)", "equivalent_wavevectors": 4, "frequency_cm-1": 13, "speed_km_per_s": 2.4, "lifetime_ps": 260, "percent_of_heat": 2.4}], "heat_capacity_weighted_anharmonic_linewidth_percent_of_frequency": 2.8, "cubic_forces_at_classical_thermal_displacements_percent_of_harmonic": 18, "four_phonon_percent_of_heat_carrying_phonons_scattering": 16, "tunnelling_percent_of_conductivity": 1}, "ground_state": {"method": "r²SCAN", "program": "dft", "energy_above_hull_meV_per_atom": 0, "magnetic_order": "none"}, "notes_on_the_results": {"notes": ["The conductivity would be 20% higher without four-phonon scattering, and unchanged in the relaxation-time approximation.", "Our own correction for the longest sound waves, which phono3py's mesh samples poorly, gives 13% of the conductivity.", "By the fitted force constants, the lowest optical mode at Γ is 85 cm⁻¹, moving the atoms mostly perpendicular to c, with 41% of its kinetic energy on Cu, 40% on S and 18% on In; and the lowest mode of the waves that double the cell, at q = (1/2, 0, 1/2), is 51 cm⁻¹, with 46% of its kinetic energy on In, 28% on S and 19% on Cu. A mode can be low because its atoms are heavy, so these shares needn't show which atom is held most loosely.", "A separate calculation of its harmonic spectrum, by frozen waves, found no imaginary mode at its own wavevectors."]}, "run_times": {"this_property": ["Drawing of randomly displaced supercells: 2 s on 4 vCPUs (AMD EPYC).", "r²SCAN single point, 34 runs: from 7 s (21 atoms, 32 k-points) to 16 s (35 atoms, 24 k-points) on 16 vCPUs (AMD EPYC), summing to 5.4 min.", "r²SCAN single point, 176 runs: from 10 s (21 atoms, 12 k-points) to 27 s (35 atoms, 9 k-points) on 4 vCPUs (AMD EPYC), summing to 52 min.", "r²SCAN DFPT permittivity and Born charges with their ground state (7 atoms, 5×5×5 k-mesh, further k-points of its own for the field's response): 12 s on 16 vCPUs (AMD EPYC).", "phono3py and FourPhonon, phonon Boltzmann transport with three-phonon scattering and randomly sampled four-phonon processes, after a fit of force constants to given forces (7 atoms, 1,694 three-phonon q-points): 6.6 min on 16 vCPUs (AMD EPYC).", "Together these used 6.7 vCPU-hours."]}}